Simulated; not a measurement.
{"formula": "Y4Co2In5", "space_group": "P2/m", "property": "magnetic ground state among collinear orders", "method": {"name": "r²SCAN", "program": "dft", "known_error": "On metals of V to Ni other than oxides and halides in our tests, it told rightly whether a magnet has a net moment or is an antiferromagnet in 82 of 96, made strong magnets' net moments 14% too large on average, and gave moments to 13 of 22 that have no magnetic order. Its competing phases and elements may have used any of our builds. Put on one zero, their energies agreed within 0.13 meV per atom in nine of ten, but about one magnetic run in fifty ended in another state."}, "notes": ["The moments are spins alone, and a site's is that within a sphere whose radius is about 0.4 of its atom's shortest bond.", "A label such as Y1 counts that element's sites, in the structure's order.", "Moments that are too large can reverse the polarisation's sign, as they do in iron.", "r²SCAN puts the magnetic metals Cr, Fe and Co too low in energy beside many of their compounds, so one that has been made can seem unstable, most of all where that element is among its competing phases.", "In our tests r²SCAN made most magnetic metals' net moments too large, a few by over half. A weak moment can be several times too large, and even a large one may not be real."], "caution": "Some of these results are doubtful; see the notes after them.", "structure": {"cell": {"a": 7.641, "b": 3.595, "c": 9.48, "beta": 95.25}, "sites": [["Y", "2m", 0.2708, 0, 0.5605], ["Y", "2m", 0.327, 0, 0.1534], ["Co", "2n", 0.4391, 0.5, 0.3803], ["In", "1b", 0, 0.5, 0], ["In", "2n", 0.0535, 0.5, 0.3193], ["In", "2n", 0.3296, 0.5, 0.8502]], "relaxed_in": "r²SCAN", "starting_structure": "a calculated one from the Alexandria database"}, "values": {"magnetic_order": "ferromagnetic", "kind_of_order_is_decided_in_this_method": false, "net_moment_μB_per_formula_unit": 1.26, "magnetisation_T": 0.056, "site_moments_μB": {"Y1": -0.15, "Y2": -0.13, "Co": 1.44}, "spin_polarisation_at_fermi_level_percent": -9, "list_of_orders": [{"order": "parallel spins", "energy_meV_per_magnetic_atom": 0}, {"order": "spins opposed in none of the Co–Co pairs at 2.38 Å, none at 3.59 Å, all at 7.29 Å and all at 7.36 Å", "energy_meV_per_magnetic_atom": 3.5}, {"order": "spins opposed in none of the Co–Co pairs at 2.38 Å, none at 3.59 Å, none at 7.29 Å and all at 7.36 Å", "energy_meV_per_magnetic_atom": 4.1}, {"order": "spins opposed in none of the Co–Co pairs at 2.38 Å, none at 3.59 Å, all at 7.29 Å and none at 7.36 Å", "energy_meV_per_magnetic_atom": 6.2}, {"order": "spins opposed in all of the Co–Co pairs at 2.38 Å, none at 3.59 Å, none at 7.29 Å and none at 7.36 Å", "energy_meV_per_magnetic_atom": 169}]}, "ground_state": {"method": "r²SCAN", "program": "dft", "energy_above_hull_meV_per_atom": 70}, "notes_on_the_results": {"notes": ["By their coarse meshes of k-points, the list's energies can be several meV off.", "The polarisation is averaged over about 0.1 eV, and is negative since it favours the minority spin.", "The magnetic order is undecided, since the lowest states are too close to rank with confidence. One of them has opposed spins and no net moment, and the values are for another.", "This is the lowest state found from 18 collinear starts. The list's distances and energies, per Co, are from rougher runs with fewer k-points, on the structure relaxed from parallel spins. With the full k-points, and relaxed only where that promised a gain, the best other state (spins opposed in none of the pairs at 2.38 Å, none at 3.59 Å, none at 7.29 Å and all at 7.36 Å) lies 2.7 meV per Co higher. The list leaves out further states, from +44 up."]}}